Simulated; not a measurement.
{"formula": "K3NaAg2As2", "space_group": "Pm", "property": "relaxed structure and formation energy", "method": {"name": "r²SCAN+rVV10", "program": "dft"}, "notes": ["A learned potential took the relaxation's first steps, and DFT finished it. No distortion of lower symmetry was looked for, except any that an order of spins or orbitals brings, so the crystal may be unstable against one.", "The hull is built from a list of measured and predicted phases of these elements, in the same method. Most of those were relaxed by a learned potential and then loosely by DFT, which in a few left the potential's cell as it was.", "In our tests the cohesive energies of 22 transition metals missed by 0.4 eV per atom on average, and a compound carries its elements' errors in proportion.", "A label such as K1 counts that element's sites, in the structure's order.", "The formation energy is relative to bcc K, bcc Na, fcc Ag and grey As.", "Our list of phases has no other structure of this formula, so none was compared.", "The gap in r²SCAN+rVV10 is typically 20 to 30% too narrow, by our tests."], "values": {"formation_energy_eV_per_atom": -0.46, "energy_above_hull_meV_per_atom": 18, "cohesive_energy_eV_per_atom": 2.5, "band_gap_eV": 1.25, "gap_is_direct": false, "least_direct_gap_eV": 1.5, "density_g_per_cm3": 3.81, "volume_Å3_per_atom": 27.54, "magnetic_order": "none", "dimensions_of_bonding": 3, "is_polar": true, "nearest_neighbours_Å": {"Ag–As": 2.53, "Na–As": 3.13, "K–As": 3.26, "K–K": 3.33, "K–Na": 3.34}, "neighbours": {"K1": "4 K (1 at 3.33, 2 at 3.71 and 1 at 4.06 Å), 4 As (1 at 3.35, 1 at 3.39 and 2 at 3.54 Å), 4 Ag (2 at 3.58 and 2 at 3.59 Å) and 2 Na at 3.72 Å", "K2": "4 As (1 at 3.26, 1 at 3.33 and 2 at 3.36 Å), 4 K (1 at 3.33, 2 at 3.68 and 1 at 4.06 Å), 4 Ag (2 at 3.60 and 2 at 3.72 Å) and 2 Na at 3.63 Å", "K3": "2 Na at 3.34 and 3.99 Å, 4 As (1 at 3.41, 1 at 3.44 and 2 at 3.48 Å), 4 Ag (2 at 3.54 and 2 at 3.57 Å) and 4 K (2 at 3.68 and 2 at 3.71 Å)", "Na": "4 As (1 at 3.13, 2 at 3.37 and 1 at 3.54 Å), 6 K at 3.34 to 3.99 Å and 4 Ag (2 at 3.46 and 2 at 3.81 Å)", "Ag": "2 As at 2.53 and 2.54 Å (177° apart), 2 Ag at 2.91 and 2.92 Å, 1 Na at 3.46 Å and 5 K at 3.54 to 3.60 Å", "As1": "2 Ag at 2.54 Å (70° apart), 6 K at 3.26 to 3.48 Å and 2 Na at 3.37 Å", "As2": "2 Ag at 2.53 Å (70° apart), 2 Na at 3.13 and 3.54 Å and 6 K at 3.36 to 3.54 Å"}, "lowest_mixture_of_other_formulas": [{"formula": "K2AgAs", "space_group": "Cmcm", "share_of_atoms": 0.75, "formation_energy_eV_per_atom": -0.486, "structure_is_from": "the Materials Project"}, {"formula": "Na2AgAs", "space_group": "Cmcm", "share_of_atoms": 0.25, "formation_energy_eV_per_atom": -0.449, "structure_is_from": "the Materials Project"}], "energy_above_that_mixture_meV_per_atom": 18}, "structure": {"cell": {"a": 6.102, "b": 5.834, "c": 6.33, "beta": 102.1}, "sites": [["K", "1a", 0, 0, 0], ["K", "1a", 0.3552, 0, 0.6667], ["K", "1b", 0.0794, 0.5, 0.371], ["Na", "1b", 0.7146, 0.5, 0.6973], ["Ag", "2c", 0.5435, 0.2495, 0.1943], ["As", "1a", 0.8046, 0, 0.4642], ["As", "1b", 0.2985, 0.5, 0.9134]], "relaxed_in": "r²SCAN+rVV10", "before_relaxation": {"source": "a calculated one from the Open Quantum Materials Database", "space_group": "Pm", "cell": {"a": 6.249, "b": 5.964, "c": 6.355, "beta": 102.27}, "sites": [["K", "1a", 0, 0, 0], ["K", "1a", 0.359, 0, 0.6654], ["K", "1b", 0.0764, 0.5, 0.3735], ["Na", "1b", 0.7047, 0.5, 0.7035], ["Ag", "2c", 0.5461, 0.2496, 0.1964], ["As", "1a", 0.8059, 0, 0.4638], ["As", "1b", 0.3026, 0.5, 0.9175]]}}, "notes_on_the_results": {"notes": ["Through its 4 As, Na shares corners with 4 Na (Na–As–Na 120 to 132°). That count leaves out K and Ag.", "No moments survive from a start with parallel spins.", "The band gap is indirect, from the zone-boundary point k = (0.5, 0, −0.5) to Γ. The least direct gap lies at Γ. Here k is in the reciprocal axes of the conventional cell."], "on_the_method": {"known_error": "On compounds with a large volume per atom in our tests, it missed measured formation enthalpies by 0.06 eV per atom and volumes by 1.7% on average. Its competing phases and elements may have used any of our builds. Put on one zero, their energies agreed within 0.13 meV per atom in nine of ten, but about one magnetic run in fifty ended in another state."}}, "run_times": {"relaxation_and_ground_state": ["The learned potential PET-MAD, first guess at the structure, which DFT may not use (8 atoms): 9 s on 4 vCPUs (AMD EPYC).", "r²SCAN+rVV10 single point, 2 runs (8 atoms): 18 s (36 k-points, spin-polarised) and 57 s (168 k-points) on 4 vCPUs (Intel Xeon).", "r²SCAN+rVV10 relaxation (8 atoms, 36 k-points, 6 steps): 24 s on 4 vCPUs (Intel Xeon).", "r²SCAN+rVV10 single point with band energies (8 atoms, 40 k-points, bands at 112 k-points): 23 s on 16 vCPUs (Intel Xeon).", "r²SCAN+rVV10 single point with band energies (8 atoms, 40 k-points, bands at 10 k-points): 16 s on 4 vCPUs (Intel Xeon).", "Together these used 14 vCPU-minutes."]}}